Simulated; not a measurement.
{"formula": "Ba2RhSn", "space_group": "R3m", "property": "relaxed structure and formation energy", "method": {"name": "r²SCAN+rVV10", "program": "dft", "known_error": "On layered crystals in our tests, it missed measured formation enthalpies by 0.08 eV per atom and volumes by 1.9% on average. Its competing phases and elements may have used any of our builds. Put on one zero, their energies agreed within 0.13 meV per atom in nine of ten, but about one magnetic run in fifty ended in another state."}, "notes": ["The values with spin–orbit coupling rest on a further run, with no atom moved and the spins started along c. All the others leave it out.", "The hull is built from a list of measured and predicted phases of these elements, in the same method. Most of those were relaxed by a learned potential and then loosely by DFT, which in a few left the potential's cell as it was.", "In our tests the cohesive energies of 22 transition metals missed by 0.4 eV per atom on average, and a compound carries its elements' errors in proportion.", "The states at the Fermi level are averaged over about 0.1 eV.", "A label such as Ba1 counts that element's sites, in the structure's order.", "The formation energy is relative to bcc Ba, fcc Rh and grey Sn.", "Our list of phases has no other structure of this formula, so none was compared.", "r²SCAN+rVV10 can give a metal moments that are too large, or that the real one lacks, and can choose the wrong order."], "caution": "Some of these results are doubtful; see the notes after them.", "values": {"formation_energy_eV_per_atom": -0.503, "energy_above_hull_meV_per_atom": 111, "cohesive_energy_eV_per_atom": 3.94, "band_gap_eV": 0.0, "states_at_fermi_level_per_eV_per_atom": 0.92, "unenhanced_sommerfeld_coefficient_mJ_per_K2_per_mol_of_atoms": 2.17, "density_g_per_cm3": 5.06, "volume_Å3_per_atom": 40.72, "magnetic_order": "antiferromagnetic", "kind_of_order_is_decided_in_this_method": true, "net_moment_μB_per_formula_unit": 0.0, "formation_energy_with_spin_orbit_eV_per_atom": -0.504, "band_gap_with_spin_orbit_eV": 0.0, "states_at_fermi_level_with_spin_orbit_per_eV_per_atom": 0.95, "dimensions_of_bonding": 2, "is_polar": true, "nearest_neighbours_Å": {"Rh–Sn": 2.67, "Ba–Rh": 3.43, "Ba–Sn": 3.44}, "neighbours": {"Ba1": "3 Sn at 3.44 Å and 3 Rh at 3.45 Å", "Ba2": "3 Rh at 3.43 Å and 3 Sn at 3.44 Å", "Rh": "3 Sn at 2.67 Å and 6 Ba (3 at 3.43 and 3 at 3.45 Å)", "Sn": "3 Rh at 2.67 Å and 6 Ba at 3.44 Å"}, "lowest_mixture_of_other_formulas": [{"formula": "Ba2Sn", "space_group": "Pnma", "share_of_atoms": 0.5, "formation_energy_eV_per_atom": -0.788, "structure_is_from": "the Materials Project"}, {"formula": "Ba2Rh3Sn", "space_group": "R-3m", "share_of_atoms": 0.5, "formation_energy_eV_per_atom": -0.44, "structure_is_from": "Alexandria"}], "energy_above_that_mixture_meV_per_atom": 111}, "structure": {"cell": {"a": 4.63, "c": 26.32}, "sites": [["Ba", "3a", 0, 0, 0], ["Ba", "3a", 0, 0, 0.1646], ["Rh", "3a", 0, 0, 0.4162], ["Sn", "3a", 0, 0, 0.7489]], "relaxed_in": "r²SCAN+rVV10", "before_relaxation": {"source": "a calculated one from the Alexandria database", "space_group": "Cm", "cell": {"a": 7.839, "b": 4.855, "c": 9.236, "beta": 108.86}, "sites": [["Ba", "2a", 0, 0, 0], ["Ba", "2a", 0.1896, 0, 0.4973], ["Rh", "2a", 0.4024, 0, 0.2483], ["Sn", "2a", 0.747, 0, 0.2487]]}}, "notes_on_the_results": {"notes": ["DFT reaches this structure both by itself and after a learned potential has taken the relaxation's first steps. No distortion of lower symmetry was looked for, except any that an order of spins or orbitals brings, so the crystal may be unstable against one.", "The crystal's relaxation began in space group Cm with 4 atoms in the primitive cell, and ended within 0.03 Å of the higher symmetry of space group R3m.", "The strongest bonds, judged by their lengths, form layers, and the shortest contact between those is Ba–Ba at 5.18 Å.", "Relaxing the crystal in its magnetic order failed or led to another order, so its structure is not its own minimum."]}, "run_times": {"relaxation_and_ground_state": ["The learned potential PET-MAD, first guess at the structure, which DFT may not use (4 atoms): 19 s on 4 vCPUs (Intel Xeon).", "r²SCAN+rVV10 single point, 6 runs (4 atoms): from 11 s (200 k-points, light settings) to 32 s (192 k-points, spin-polarised, light settings) on 4 vCPUs (AMD EPYC), summing to 2.0 min.", "r²SCAN+rVV10 single point, 3 runs (8 atoms, 100 k-points, spin-polarised, light settings): 12 to 41 s each on 16 vCPUs (AMD EPYC), summing to 70 s.", "r²SCAN+rVV10 relaxation, 16 runs: from 16 s (4 atoms, 100 k-points, spin-polarised, 6 steps) to 7.0 min (4 atoms, 1,575 k-points, spin-polarised, 14 steps) on 16 vCPUs, summing to 21 min.", "r²SCAN+rVV10 relaxation, 5 runs: from 60 s (4 atoms, 256 k-points, 2 steps) to 55 min (8 atoms, 120 k-points, spin-polarised, 22 steps) on 16 vCPUs (AMD EPYC), summing to 1.7 h.", "r²SCAN+rVV10 relaxation, unconverged (4 atoms, 256 k-points, 30 steps): 17 min on 16 vCPUs (AMD EPYC).", "r²SCAN+rVV10 single point (8 atoms, 270 k-points, spin-polarised): 3.0 min on 16 vCPUs (AMD EPYC).", "r²SCAN+rVV10 single point with band energies (8 atoms, 270 k-points, bands at 216 k-points, spin-polarised): 42 s on 16 vCPUs (AMD EPYC).", "r²SCAN+rVV10 single point with density of states (8 atoms, 72 k-points, 576-point k-mesh for the density of states, spin-polarised): 21 s on 16 vCPUs (AMD EPYC).", "r²SCAN+rVV10+SOC single point with density of states (8 atoms, 72 k-points, 576-point k-mesh for the density of states): 1.9 min on 16 vCPUs (AMD EPYC).", "Together these used 39 vCPU-hours."]}}